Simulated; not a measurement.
{"material": "amorphous Zr₆₈Nb₂₂B₁₀", "nominal_atomic_percent": {"B": 10.0, "Nb": 22.0, "Zr": 68.0}, "how_its_cells_were_made": "The learned potential PET-MAD-S 1.6 cooled 6 melts of about 100 atoms (starting temperature 3800 to 4500 K) at 100 to 120 K/ps, with its pressure corrected to DFT's, to 45% of their starting temperature, and then to 300 K in a few ps. VASP, in r²SCAN at one k-point, without spin, then relaxed each glass's atoms and volume at 0 K. So fast a quench leaves more disorder than a real glass has, and the composition may really crystallise or unmix.", "cell": "Number 1 of 6. One cell's values scatter about the glass's.", "atoms_in_the_cell": {"B": 10, "Nb": 22, "Zr": 68}, "structure": {"method": "A learned potential's quench, relaxed in r²SCAN by VASP.", "cubic_cell_side_angstrom": 12.691, "positions_angstrom": {"B": [[0.82, 3.94, 6.22], [5.6, 0.8, 8.27], [6.39, 0.56, 1.25], [1.28, 5.96, 1.37], [9.61, 4.28, 2.52], [6.09, 5.57, 10.04], [2.35, 7.26, 7.62], [10.96, 1.04, 11.56], [3.21, 12.67, 11.36], [11.98, 7.22, 9.31]], "Nb": [[8.39, 4.85, 9.62], [7.03, 3.78, 11.61], [1.34, 10.96, 9.53], [12.48, 2.92, 11.91], [7.83, 12.37, 4.87], [2.6, 7.59, 0.13], [2.49, 3.93, 1.47], [5.7, 1.22, 3.55], [0.49, 5.88, 7.43], [7.42, 6.72, 11.77], [7.85, 9.42, 10.68], [7.79, 2.71, 2.12], [1.95, 11.36, 6.77], [3.24, 2.7, 3.81], [0.37, 10.21, 4.74], [10.02, 2.77, 10.31], [8.94, 3.8, 6.98], [7.76, 12.05, 7.49], [1.23, 1.67, 1.53], [11.62, 7.83, 5.12], [11.76, 4.98, 10.05], [1.17, 5.26, 3.9]], "Zr": [[1.66, 3.45, 8.72], [3.71, 10.44, 11.48], [0.98, 1.3, 6.64], [5.84, 7.59, 3.84], [5.01, 7.99, 10.55], [3.76, 0.09, 1.05], [6.79, 9.77, 5.96], [6.39, 4.95, 7.24], [11.52, 3.29, 7.49], [4.74, 5.44, 12.18], [10.94, 9.85, 2.62], [11.74, 11.49, 7.54], [2.01, 7.71, 5.3], [0.19, 8.79, 7.56], [3.44, 6.39, 2.59], [3.76, 5.83, 8.94], [0.5, 7.88, 2.55], [1.51, 7.74, 10.09], [9.66, 2.35, 4.32], [5.67, 11.12, 2.93], [10.8, 1.86, 1.39], [9.83, 7.18, 10.48], [0.68, 11.59, 2.12], [3.08, 9.6, 1.93], [0.4, 2.61, 4.1], [8.58, 12.45, 2.33], [6.88, 2.14, 6.14], [12.39, 0.94, 9.5], [4.94, 12.2, 6.17], [11.19, 5.06, 4.99], [9.68, 4.72, 0.02], [5.52, 0.68, 11.14], [7.17, 7.53, 8.68], [9.88, 10.38, 5.33], [0.84, 12.67, 11.95], [9.51, 8.82, 0.22], [8.1, 4.9, 4.41], [9.9, 0.85, 7.04], [8.0, 9.36, 2.91], [3.22, 0.34, 9.0], [11.54, 12.66, 4.19], [1.73, 5.09, 11.63], [10.28, 6.35, 7.69], [3.62, 9.89, 4.83], [5.73, 8.33, 0.82], [9.44, 9.45, 8.04], [5.21, 2.79, 1.01], [8.46, 7.51, 5.62], [3.96, 2.22, 6.7], [5.95, 10.96, 9.1], [0.66, 9.7, 12.63], [8.42, 1.23, 12.33], [3.08, 4.96, 6.1], [6.87, 11.13, 0.03], [7.7, 1.82, 9.12], [5.33, 4.24, 3.92], [2.89, 2.33, 11.56], [2.53, 12.69, 4.09], [11.56, 9.7, 10.24], [12.1, 4.49, 1.84], [5.05, 3.2, 9.41], [12.13, 6.9, 12.41], [3.44, 9.37, 8.1], [4.93, 7.39, 6.56], [9.48, 12.1, 10.08], [7.09, 5.6, 1.69], [10.68, 11.71, 0.18], [9.99, 6.81, 2.63]]}}, "density": {"method": "The volume that VASP's r²SCAN gave after the learned potential's quench.", "known_error": "Against 31 measured amorphous metals it was 3% high on average, and its root-mean-square error in a change was 9%.", "g_per_cm3": 6.79}, "resistivity": {"method": "Calculated by the Kubo–Greenwood formula, in r²SCAN without spin, by our plane-wave PAW DFT code, at 500 eV on a shifted 3×3×3 mesh. The formula's delta function is broadened to a half-width of 0.1 eV at 1/e of its height. The conductivity is averaged over the axes. The structure is VASP's relaxed one, with no thermal motion, so the temperature enters only by the Fermi function. Spin–orbit coupling, localisation beyond the cell, and a real sample's impurities, voids and surfaces are left out.", "known_error": "It narrowly missed our bar on 93 measured amorphous metals with under 40% of Mn, Fe and Co. It was about 10% low on average, and the root-mean-square error of the logarithm was 26% (32% among films), against 53% for one constant. By a split made afterwards, the 71 that are based on transition metals give 21% against 28%, with 83% of clearly different pairs in the right order, where our bar is 85%. All ten that measure over 300 µΩ cm came out at 0.4 to 0.7 of that. Only one of the 93 held nitrogen, and none was a boride or phosphide of an early transition metal.", "at_300_k_microohm_cm": 147.0, "at_other_broadenings_microohm_cm": {"0.05 eV": 149.0, "0.2 eV": 143.0, "0.4 eV": 139.0}, "notes_on_the_results": {"cautions": ["Among the checked alloys that were calculated at 100 to 200 µΩ cm, one constant did as well as this method (22%), so a small difference from another such alloy may not be real."]}}, "density_of_states": {"method": "Our sums over the same levels, in r²SCAN without spin, by our plane-wave PAW DFT code, each broadened by exp(−x²/s²) with s = 0.15 eV, and counting both spins.", "known_error": "It wasn't checked against measurements. A measured Sommerfeld coefficient is larger than the bare one, by the electrons' coupling to vibrations and spins.", "at_the_fermi_level_per_ev_and_atom": 0.98}, "run_times": ["r²SCAN ground state and Kubo–Greenwood sums in our DFT code (100 atoms): 406 s on 16 vCPUs (AMD EPYC)."]}